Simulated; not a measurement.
{"formula": "Sr8AsN4", "space_group": "F-43m", "property": "Bader charges", "method": {"name": "r²SCAN+rVV10, with Bader's analysis of the density", "program": "our DFT code", "known_error": "In our tests on over 100 crystals, our DFT code's and VASP's mean charges of an element differed by 0.01 e in the median, and by about 0.3 e at most, in perchlorates, where our DFT code's match a calculation with all the electrons."}, "notes": ["Sites are numbered by element in the order of the structure's list, and are given only where an element's atoms differ by 0.05 e or more.", "A Bader charge is not an oxidation state: in a salt it's usually smaller, and in an alloy it also counts how the atoms share the space.", "Our own script averages the atoms' charges, and gives any maximum of the density on a bond between two like atoms of a non-metal or metalloid to those atoms.", "Electrons between the atoms, as in an electride, count as an atom's unless the density has a maximum there.", "The remaining notes are on the crystal's structure and ground state.", "r²SCAN+rVV10 can give a metal moments that are too large, or that the real one lacks, and can choose the wrong order."], "caution": "The crystal's structure or ground state is in some doubt; see the notes after the results.", "structure": {"cell": {"a": 11.297}, "sites": [["Sr", "16e", 0.1457, 0.1457, 0.1457], ["Sr", "16e", 0.6083, 0.6083, 0.6083], ["As", "4a", 0, 0, 0], ["N", "16e", 0.378, 0.378, 0.378]], "relaxed_in": "r²SCAN+rVV10", "starting_structure": "a calculated one from the Alexandria database"}, "values": {"mean_charges_e": {"Sr": 1.32, "As": -2.06, "N": -2.02}, "charges_of_unlike_sites_e": {"Sr1": 1.34, "Sr2": 1.29}, "mean_basin_volumes_Å3": {"Sr": 23.5, "As": 59.2, "N": 24.7}, "electrons_outside_the_atoms_per_formula_unit": 0.43}, "ground_state": {"method": "r²SCAN+rVV10", "program": "our DFT code", "energy_above_hull_meV_per_atom": 109, "magnetic_order": "ferromagnetic", "kind_of_order_is_decided_in_this_method": false}, "notes_on_the_results": {"notes": ["The density has maxima away from the nuclei, whose 0.43 electrons per formula unit belong to no atom.", "The basins leave out 4% of the cell, where the density is under 0.001 electrons per bohr³ or belongs to no atom.", "The remaining notes are on the crystal's structure and ground state.", "Another structure of this formula, one from Alexandria in space group C2/m, lies 57 meV per atom below the crystal.", "The magnetic order is undecided, since a rougher run with opposed spins, which are slight within the atomic spheres, ended near or below parallel spins and wasn't followed up.", "The ground state's bands, in r²SCAN+rVV10, touch or overlap only slightly, and that functional can close a real gap."]}, "run_times": {"this_property": ["Our DFT code, r²SCAN+rVV10 single point with Bader charges (13 atoms, 7×7×7 k-mesh, spin-polarised): 35 s on 16 vCPUs (Intel Xeon)."]}}